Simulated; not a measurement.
{"formula": "RbGaSiO4", "space_group": "P31c", "property": "effective masses", "method": {"name": "r²SCAN without spin–orbit coupling or phonons, as the bare bands' conductivity masses, averaged over each edge's carriers at 300 K", "program": "The DFT code and BoltzTraP2 26.3.1", "known_error": "We have no test on bands as narrow as its holes', whose masses depend strongly on the functional, and whose real carriers often hop as small polarons, while in our tests the electrons' masses of 12 semiconductors were 8% off HSE06's."}, "notes": ["A carrier's mass is the harmonic mean over directions.", "The distance to the next band is the least at one k-point, among the states within 0.1 eV of the edge.", "The remaining notes are on the crystal's structure and ground state.", "The gap in r²SCAN is typically 20 to 30% too narrow, by our tests."], "caution": "The crystal's structure or ground state is in some doubt; see the notes after the results.", "structure": {"cell": {"a": 5.278, "c": 8.971}, "sites": [["Rb", "2a", 0, 0, 0], ["Ga", "2b", "1/3", "2/3", 0.1924], ["Si", "2b", "1/3", "2/3", 0.8086], ["O", "2b", "1/3", "2/3", 0.989], ["O", "6c", 0.0243, 0.3953, 0.7503]], "relaxed_in": "r²SCAN", "starting_structure": "a calculated one, made by putting other elements into a structure from the Materials Project or the Crystallography Open Database and relaxing it with the learned potential PET-OMat"}, "values": {"electron_mass_mₑ": 0.47, "electron_masses_by_direction_mₑ": {"in the ab plane": 0.46, "along c": 0.48}, "electron_density_of_states_mass_mₑ": 0.46, "effective_density_of_conduction_states_at_300_K_per_cm3": 7.8e+18, "conduction_bottom_at": "Γ", "distance_to_the_next_conduction_band_eV": 1.68, "hole_mass_mₑ": 3.6, "hole_masses_by_direction_mₑ": {"in the ab plane": 7.9, "along c": 1.7}, "hole_density_of_states_mass_mₑ": 6.7, "effective_density_of_valence_states_at_300_K_per_cm3": 4.3e+20, "valence_top_at": "Γ", "distance_to_the_next_valence_band_eV": 0.0}, "ground_state": {"method": "r²SCAN", "program": "dft", "energy_above_hull_meV_per_atom": 6, "magnetic_order": "none"}, "notes_on_the_results": {"notes": ["Two bands meet at the valence top, to within 5 meV.", "The remaining notes are on the crystal's structure and ground state.", "The crystal lies 6 meV per atom above another structure of this formula, one built by analogy with a form of RbAlSiO₄, in space group Pna2_1."]}, "run_times": {"this_property": ["r²SCAN single point with band energies (14 atoms, 48 k-points, bands at 40 k-points): 26 s on 4 vCPUs (Intel Xeon).", "r²SCAN single point with band energies, 4 runs (14 atoms, 48 k-points): from 17 s (bands at 320 k-points) to 41 s (bands at 235 k-points) on 16 vCPUs, summing to 97 s.", "BoltzTraP2, band interpolation and Boltzmann transport (14 atoms, 5 bands, 381 irreducible k-points): 5 s on 4 vCPUs (AMD EPYC).", "Together these used 28 vCPU-minutes."]}}